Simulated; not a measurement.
{"fragment": "CH2OH", "formula": "CH3O", "covered_by": "(MeCp)*, 3 in the cell, or 1.7 a nm²", "abbreviations": {"MeCp": "methylcyclopentadienyl, C6H7"}, "face": "Rh(211)", "about": "Part of a network of reactions for the thermal atomic layer deposition of Rh on itself. The slab was cut from the crystal at rev-vdW-DF2's lattice (a = 3.811 Å), and is 8.4 Å thick, with its lowest 50% of atoms held. It has (111) terraces three atoms wide, between (100) steps. In rev-vdW-DF2's tests of this slab with Cl, CO and an adatom, a finer k-mesh than the energies' moved an energy of adsorption by up to 0.02 eV (1.3%), a wider cell (where the site was the same) by 0.006 eV (0.4%), and more held layers by 0.03 eV (1.7%), where the percentages are of those energies' mean size. The clean slab has no moment in rev-vdW-DF2, but r²SCAN+rVV10 has a magnetic state that is 2 meV an atom lower, which isn't used.", "method": "Plane-wave PAW DFT in our DFT code. rev-vdW-DF2 made the structures and vibrations, from starts that learned potentials proposed, and r²SCAN+rVV10, optB88-vdW and RPBE are single points on those structures. optB88-vdW is close kin to rev-vdW-DF2, so their agreement shows little. RPBE has no dispersion, so it binds large fragments too weakly, to the slab and to each other. A star marks what is adsorbed. Energies are electronic, with no zero-point energy unless they say so. PET-MAD ran with D3 dispersion. The slab is Rh120, with its lowest 60 atoms held, in a cell of 1.78 nm² by 25 Å, with a dipole correction. Its k-mesh is 2×2 shifted for structures and 2×2 shifted for energies, which are extrapolated from a Gaussian smearing of 0.2 eV. Each energy had a search for lower electronic states. rev-vdW-DF2's also tested for a magnet, and the other methods have spin only where it found one. In a bond or a structure the slab's atoms are marked (s) and the layer's (l), and z is from the slab's highest atom under the layer alone. Atoms count as bonded within 1.22 times the sum of their covalent radii plus 0.1 Å, and hollows of different stacking aren't told apart. Wavenumbers are with the slab held still, so by the reduced mass the stretch of a bond to one of its atoms is too low, by up to about half where that atom is much the lighter. The layer is held still too, so the stretch of a heavy atom's bond to one of its light atoms can be several times too low. The layer's copies are spectators, and whatever the equation names is added to them. Every structure has that same count, which stay whole on the slab but are arranged anew, and its energy is taken against the layer alone, as its own search arranged it, which needn't be the lowest way. What is added can squeeze the spectators into the rest of a small cell, which can cost more than on a wide face at this coverage. Only a metal atom that is added, bare or in a complex, may bond to spectators, and not if one of its ligands is their like. Any other bond to one counts as another species, and so as another step. Whether such a layer would form, or last at a process's temperature, isn't tested here.", "the_layer_alone_in_rev-vdW-DF2": {"copies_by_their_bonds": {"C to 1 Rh (×5)": 3}}, "known_errors": ["Against 9 binding energies of H, O and small molecules on Ru, Rh and Ir, derived from measurements, the mean absolute error was 0.33 eV (29% of the mean size) in rev-vdW-DF2, 0.49 (43%) in r²SCAN+rVV10, 0.33 (29%) in optB88-vdW and 0.29 (25%) in RPBE. In rev-vdW-DF2, all of them were too strong. RPBE's error is mostly that of NH₃ and two alkanes, which it binds too weakly or not at all. In rev-vdW-DF2, 7 differences between them of over 0.2 eV (0.61 on average) were 25% off, and 100% had the right sign. So rev-vdW-DF2 missed our pass mark (0.2 eV and 25%, with differences under 50% off and 85% right in sign). Trends between faces are barely tested. No measured case had a halogen, a precursor or a large ligand, or was on Mo or a compound.", "That check is of clean faces. Among spectators only two values were checked, water's binding among O on Ru and CO's barrier to burning among O on Rh (with 0.44 of a layer, against the measured 0.5), and the mean absolute error was 0.18 eV (20% of the mean size) in rev-vdW-DF2, 0.33 (37%) in r²SCAN+rVV10, 0.18 (21%) in optB88-vdW and 0.27 (30%) in RPBE. These are too few for a pass.", "A lower arrangement may exist. A fragment that is no step's reactant has seldom had such a start.", "Of 161 random states and tops on covered faces, a search twice as long from another seed found one lower by over 0.1 eV for 29 (18%), by 1.12 eV at most, and only a higher one for 25. It found one for 1 of the 2 that had none.", "In 14 random cases with no spin in the narrower cells, VASP's r²SCAN+rVV10 gave the saddles' heights over their two ends within 0.008 eV of this program's on average (1.0% of their mean size), and 0.04 eV at worst."], "search": "The learned potential PET-MAD relaxed 66 starts, and then 64 changes to the lowest. Some were set aside, as a spectator broke up (4 starts); it bonded to a spectator (3 starts). Another learned potential relaxed the lowest again. DFT relaxed 4 of the proposed structures.", "reaction": "CH4(g) + H2O(g) → CH2OH* + 1.5 H2(g)", "its_energy_eV": {"covered": {"rev-vdW-DF2": 0.64, "r²SCAN+rVV10": 0.6, "optB88-vdW": 0.6, "RPBE": 1.57, "range": "0.97 eV, 114% of their mean size (0.04 eV without RPBE)", "signs": "agree"}, "clean": {"rev-vdW-DF2": 0.56, "r²SCAN+rVV10": 0.53, "optB88-vdW": 0.54, "RPBE": 1.35}}, "rise_from_the_clean_face_eV": {"rev-vdW-DF2": 0.08, "r²SCAN+rVV10": 0.07, "optB88-vdW": 0.06, "RPBE": 0.22, "range": "0.16 eV, 149% of their mean size (0.02 eV without RPBE)", "signs": "agree"}, "in_rev-vdW-DF2": {"bonded": "C to 1 Rh; O to 1 Rh", "bonded_on_the_clean_face": "C to 1 Rh; O to 1 Rh", "bonds_to_the_slab_Å": {"C1–Rh(s)": [2.04], "O4–Rh(s)": [2.29]}, "own_bonds_Å": {"C1–H2": 1.1, "C1–H3": 1.1, "C1–O4": 1.44, "O4–H5": 1.0}, "bader_charge_e": -0.12, "bader_charges_e": {"C1": 0.3, "H2": 0.03, "H3": 0.03, "O4": -1.02, "H5": 0.54}, "work_function_eV": {"the_layer_alone": 4.05, "with_it": 4.02}, "wavenumbers_cm-1": "90 132 161 264 486 595 680 866 1064 1105 1301 1379 2918 2998 3201", "to_the_nearest_spectators_Å": ["H5–H(l) 2.47", "H2–H(l) 2.90", "H2–H(l) 3.00"], "structure_Å": "C1 0.00 0.00 1.64; H2 0.74 0.81 1.73; H3 -0.70 -0.02 2.49; O4 0.66 -1.28 1.62; H5 1.45 -1.19 1.02; Rh(s) -1.12 0.26 -0.05; Rh(s) -0.53 -2.34 -0.03; H(l) 3.11 -2.81 1.84; H(l) -0.75 3.15 2.56; H(l) 1.57 3.69 1.63"}, "notes": ["Some of the clean face's values are from a cell of another width."], "run_times": ["a search for a fragment's layers with the learned potential PET-MAD (250 atoms): 10,582 s on 16 vCPUs (AMD EPYC).", "anneals by molecular dynamics, and relaxations with a learned potential, and not DFT (159 atoms): 96 s on one shared H100.", "relaxations with a learned potential, and not DFT, 2 runs (159 to 164 atoms): 2 s each on one shared H100.", "rev-vdW-DF2 relaxation of a slab in our DFT code, 8 runs (159 to 164 atoms): 344 to 1,196 s each on 16 vCPUs (AMD EPYC, Intel Xeon).", "rev-vdW-DF2 single point on a slab in our DFT code, with a search for lower electronic states, 5 runs (159 to 164 atoms): 113 to 1,054 s each on 16 vCPUs (AMD EPYC, Intel Xeon).", "a search for a fragment's poses with the learned potential PET-MAD (125 atoms): 189 s on 16 vCPUs (AMD EPYC).", "a search for a fragment's poses among spectators with the learned potential PET-MAD (164 atoms): 750 s on 16 vCPUs (AMD EPYC).", "r²SCAN+rVV10 single point on a slab in our DFT code, with a search for lower electronic states, 2 runs (159 to 164 atoms): 437 to 660 s each on 16 vCPUs (Intel Xeon).", "optB88-vdW single point on a slab in our DFT code, with a search for lower electronic states, 2 runs (159 to 164 atoms): 123 to 127 s each on 16 vCPUs (AMD EPYC).", "RPBE single point on a slab in our DFT code, with a search for lower electronic states, 2 runs (159 to 164 atoms): 98 to 156 s each on 16 vCPUs (AMD EPYC, Intel Xeon).", "rev-vdW-DF2 force constants of an adsorbate by finite differences in our DFT code (164 atoms): 2,004 s on 16 vCPUs (Intel Xeon)."]}